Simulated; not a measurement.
{"formula": "B4C", "space_group": "R-3m", "property": "surface energy and band edges", "of": {"face": "(1 0 -1 1)", "terminations": ["half a plane of B, with C at 0.27 Å beneath it as cut", "half a plane of B, with B at 0.10 Å and 2 B at 0.62 Å beneath it as cut"]}, "method": {"name": "r²SCAN on a slab, with HSE06 for the band edges that are marked so", "program": "dft", "known_error": "In our tests on ten faces, ionisation energies were on average 0.4 eV off in HSE06 and 0.8 in r²SCAN, and up to 1.1 and 1.7 too low (MgO), and seven faces' affinities 0.3 and 0.4 eV off on average, and up to 0.9 and 1.2; the surface energy is untested."}, "notes": ["The band edges given are the crystal's own.", "Broken B–B and B–C bonds may be left dangling, and a face that rebonds can have a far lower energy and other band edges.", "The surface stress is rough: in our test on one face of a metal, it went from 0.8 to 1.9 N/m with the mesh and the thickness.", "The cut leaves half of one plane on each side, and a face that ends in a whole plane can have very different values.", "The cut breaks 12.3 B–B (1.71 to 1.82 Å) and 12.3 B–C (1.66 Å) bonds per nm², for the two new faces together.", "The slab's two sides differ, so its energy and stress are their means, and any pair of numbers is in the order of the terminations.", "The slab is bare and stoichiometric. A learned potential (PET-OMat) chose its cut and starting positions, from which r²SCAN relaxed it, with its middle held. A reconstruction may have been missed.", "The remaining notes are on the crystal's structure and ground state.", "A real form can lie above another if it is made at high pressure or temperature. DFT can also misrank two forms, as r²SCAN puts rutile above anatase, and hcp Co above bcc.", "The gap in r²SCAN is typically 20 to 30% too narrow, by our tests."], "caution": "Some of these results are doubtful; see the notes after them.", "values": {"mean_surface_energy_J_per_m2": 3.09, "ionisation_energy_eV": [6.67, 6.04], "electron_affinity_eV": [4.88, 4.26], "ionisation_energy_hse06_eV": [7.18, 6.46], "electron_affinity_hse06_eV": [4.65, 3.93], "work_function_eV": [5.76, 5.14], "mean_tensile_surface_stress_averaged_over_directions_N_per_m": 1.7, "outer_atoms_move_out_from_slab_middle_A": [{"B": -0.81}, {"B": -0.22}]}, "structure": {"cell": {"a": 5.632, "c": 12.076}, "sites": [["B", "18h", 0.1079, 0.8921, 0.3861], ["B", "18h", 0.166, 0.834, 0.1404], ["C", "3a", 0, 0, 0], ["C", "6c", 0, 0, 0.1098]], "relaxed_in": "r²SCAN", "starting_structure": "a calculated one from the Alexandria database", "slab": {"atoms": 150, "thickness_A": 22.6, "surface_cell": {"a": 5.17, "b": 9.5, "gamma": 95.8}}}, "ground_state": {"method": "r²SCAN", "program": "dft", "energy_above_hull_meV_per_atom": 78, "magnetic_order": "none"}, "notes_on_the_results": {"notes": ["Relaxing forms new B–B bonds of 1.86 Å in place of severed ones.", "It moves B atoms by up to 1.3 Å, so the values are of a face that has rearranged, and may no longer end as it was cut.", "The slab has no gap, because its faces have states of their own or charge passes between them. Moments or a larger reconstruction could open a gap and lower the energy.", "HSE06 was run on a mesh that is coarse for a slab with no gap, so its band edges are less sure.", "The remaining notes are on the crystal's structure and ground state.", "The crystal lies 78 meV per atom above another structure of this formula, one from the Materials Project in space group Cm."]}, "run_times": {"this_property": ["The learned potential PET-OMat, first guess at the structure, which DFT may not use (15 atoms): 11 s on 4 vCPUs (AMD EPYC).", "The learned potential PET-OMat, screening and relaxations of candidate slabs, 4 runs (at most 128 atoms): from 2.5 min (1 face) to 11 min (12 faces) on 16 vCPUs, summing to 22 min.", "r²SCAN relaxation in a fixed cell, 11 runs (cell with vacuum): from 14 s (45 atoms, 12 k-points, 7 steps) to 5.8 min (150 atoms, 28 k-points, 7 steps) on 16 vCPUs (Intel Xeon), summing to 13 min.", "r²SCAN single point, 19 runs: from 6 s (45 atoms, 16 k-points, cell with vacuum) to 8.9 min (150 atoms, 66 k-points, cell with vacuum) on 16 vCPUs (Intel Xeon), summing to 30 min.", "r²SCAN single point, 4 runs: from 6 s (15 atoms, 96 k-points) to 27 s (45 atoms, 9 k-points, cell with vacuum) on 4 vCPUs (Intel Xeon), summing to 60 s.", "r²SCAN single point with band energies (75 atoms, 16 k-points, bands at 28 k-points, cell with vacuum): 34 s on 16 vCPUs (Intel Xeon).", "r²SCAN single point with band energies, 2 runs (15 atoms, bands at 1 k-point): 6 s (4×4×4 k-mesh) and 9 s (80 k-points) on 4 vCPUs (Intel Xeon).", "HSE06 single point with band energies (15 atoms, 80 k-points, bands at 5 k-points): 10 s on 16 vCPUs (AMD EPYC).", "HSE06 single point, 4 runs (cell with vacuum): from 50 s (45 atoms, 9 k-points) to 4.3 min (90 atoms, 12 k-points) on 16 vCPUs (Intel Xeon), summing to 9.8 min.", "Together these used 21 vCPU-hours.", "These runs were for 5 cuts of its faces together."]}}